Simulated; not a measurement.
{"title": "CH₃* + H* → CH₄(g), at two bonded surface atoms (C–CH₃ and C–H) on otherwise H-covered diamond(110)", "sort": "recombinative desorption", "process": "epitaxy on diamond from the vapour, or its doping, pretreatment or contamination", "equation": "CH₃* + H* → CH₄(g)", "surface": "H-covered diamond(110): unreconstructed. Each dangling bond bears H, except at the reacting site. The site is two bonded surface atoms (C and C), of which the first bears CH₃ and the second H. In the equation, * marks a group on the surface.", "series": [{"series": "recombinative desorption, as the crystal changes (reaction: CH₃* + H* → CH₄(g); face: (110); cover of the other sites: H; site: two bonded surface atoms)", "what_changes": "the crystal", "here": "diamond, at two bonded surface atoms (C–CH₃ and C–H)"}, {"series": "recombinative desorption, as the reaction changes (crystal: diamond; face: (110); cover of the other sites: H; site: two bonded surface atoms)", "what_changes": "the reaction", "here": "CH₃* + H* → CH₄(g), at two bonded surface atoms (C–CH₃ and C–H)"}, {"series": "recombinative desorption, as the face changes (reaction: CH₃* + H* → CH₄(g); crystal: diamond; cover of the other sites: H)", "what_changes": "the face", "here": "(110), at two bonded surface atoms (C–CH₃ and C–H)"}], "method": {"slab": "The slab has 4 atomic layers, and was built at the bulk's r²SCAN+rVV10 lattice constants. Its lowest layer is held, as is the underside's ending of H. The top's reconstruction and cover were chosen, and weren't tested against others. For this record DFT relaxed all but the 48 held atoms of the slab's 147 (C₉₇H₅₀), in a periodic cell of 10.06 by 10.67 Å at 90° (1.07 nm²) that is 22.5 Å high.", "dft": "Plane-wave PAW DFT in our DFT code, with a cutoff of 510 eV (around which the plane waves fade out), a 2×2 mesh of k-points shifted from Γ by 0.5 and 0.5 of a step, Gaussian smearing of 0.02 eV and a dipole correction. Each gas is one molecule in a box, at the same cutoff. Structures were converged on r²SCAN+rVV10's own forces, to 0.03 eV/Å unless a doubt says otherwise, by our optimiser, in which a learned potential only chooses the next point. Each energy is then a single point with a search for lower electronic states, magnetic ones included. The values in HSE06-D3(BJ), rev-vdW-DF2, RPBE and ωB97M-V are such single points on r²SCAN+rVV10's structures, and not those methods' own minima or saddles. RPBE has no dispersion term, so can put a state that dispersion binds, as it does a large adsorbed molecule, far too high.", "search": "Paths were searched with the potential PET-MAD (PET-MAD-S 1.6, learned from r²SCAN without spin), with D3(BJ) added. From 2 choices of reacting atoms it relaxed 95 poses with the bonds half made, tried to climb from 3 of them to saddles, and drove the bonds from 10 other starts, and found 4 paths, repeats included. One of the lowest paths was then tried in DFT. Each saddle has a negative curvature in DFT, and was followed down on both sides. A lower path, or another reaction altogether, may exist.", "clusters": "A value “on a cluster” is the slab's in ωB97M-V, plus the named method's less ωB97M-V's on C7H16, which is cut from each structure around the reacting atoms, with H on its 10 cut bonds. A gas is its own cluster. Those runs are our DFT code's, all-electron and scalar-relativistic, with the functionals in x2c-TZVPPall with added diffuse functions, and with no counterpoise correction. CCSD(T) is on restricted Hartree–Fock orbitals, with a frozen core and frozen natural orbitals, in x2c-TZVPPall, and MP2 adds the step to x2c-QZVPPall with diffuse functions, without extrapolating. Whatever the cluster leaves out, such as most of a molecule's binding by dispersion, stays the hybrid's.", "zero_point_terms": "They are harmonic, from the vibrations of 13 atoms at and around the reacting bonds, with all the others held. Each is for r²SCAN+rVV10's own states, and needn't suit a method whose value is between others."}, "known_errors": ["This sort of step missed our check against measurements. Against 6 measured barriers to the desorption of H₂ from Si, Ge and diamond, and of HCl and HBr from Ge, with zero-point terms added and the lowest of our mechanisms for each, r²SCAN+rVV10 was off by 0.33 eV on average (15% of their mean size), and too high in 4. On the same structures the error was 0.34 eV (15%) in HSE06-D3(BJ), 0.43 eV (19%) in rev-vdW-DF2, 0.49 eV (21%) in RPBE. Of 8 differences over 0.3 eV between those cases, r²SCAN+rVV10 had the right sign in 8, and was off by 0.63 eV (39%) on average. Most of the references rest on desorption peaks with an assumed prefactor, and are uncertain by about 15%. The largest misses, on diamond, are each for one mechanism. ", "In 94 random steps of this kind, a second search with two to four times the tries found a path more than 0.1 eV lower, or one with no barrier, in 6, where barriers averaged 1.0 eV. Six slower ones hadn't ended, and neither search can find a mechanism that wasn't among its routes.", "On our structures, mostly of non-metals, VASP's single points repeated 133 of r²SCAN+rVV10's barriers to 0.008 eV on average (1% of their mean size), and 159 reaction energies to 0.012 eV (1%). A finer k-mesh moved such values by under 0.01 eV on average (under 1%), and by 0.17 eV at most.", "Energies are electronic ones, extrapolated to no smearing, with no zero-point, thermal or entropy terms and no spin–orbit coupling. They hold for this slab and coverage, and the slab's size wasn't varied for this case."], "doubts": ["Some of these results are doubtful; see the notes after them."], "reacting_bonds": {"site_and_mechanism": "the two groups join and leave", "bonds_to_form": ["C144–H143"], "bonds_to_break": ["C11–C144", "C6–H143"], "pairs_that_the_search_drew_together": ["C11–H143"]}, "outcome": "One saddle was found on the path.", "values": [{"quantity": "barrier, for a part of the step", "definition": "The energy of the saddle less that of the path's start.", "eV": {"r²SCAN+rVV10": 2.89, "CCSD(T) on a cluster": null, "HSE06-D3(BJ)": 3.2, "rev-vdW-DF2": 2.97, "RPBE": 2.62, "ωB97M-V": 3.55}, "agreement": "The slab's 4 methods with dispersion span 0.66 eV, or 23% of r²SCAN+rVV10's value.", "zero_point_term_to_add_eV": {"r²SCAN+rVV10": -0.35}}, {"quantity": "reverse barrier, for a part of the step", "definition": "The energy of the saddle less that of the path's end.", "eV": {"r²SCAN+rVV10": 1.07, "CCSD(T) on a cluster": null, "HSE06-D3(BJ)": 1.15, "rev-vdW-DF2": 1.21, "RPBE": 1.38, "ωB97M-V": 1.34}, "agreement": "The slab's 4 methods with dispersion span 0.27 eV, or 25% of r²SCAN+rVV10's value.", "zero_point_term_to_add_eV": {"r²SCAN+rVV10": -0.13}}, {"quantity": "reaction energy", "definition": "The energy of the products apart less that of the surface before the step. It's negative where the step releases energy. The surface after is the lowest of 2 relaxed forms.", "eV": {"r²SCAN+rVV10": 1.93, "CCSD(T) on a cluster": null, "HSE06-D3(BJ)": 2.15, "rev-vdW-DF2": 1.86, "RPBE": 1.11, "ωB97M-V": 2.34}, "agreement": "The slab's 4 methods with dispersion agree on the sign, and span 0.48 eV, or 25% of r²SCAN+rVV10's value. RPBE, without dispersion, has the same sign as r²SCAN+rVV10.", "zero_point_term_to_add_eV": {"r²SCAN+rVV10": -0.24}}, {"quantity": "reaction energy before anything leaves", "definition": "The energy of the path's end less that of the surface before the step.", "eV": {"r²SCAN+rVV10": 1.78, "CCSD(T) on a cluster": null, "HSE06-D3(BJ)": 1.99, "rev-vdW-DF2": 1.72, "RPBE": 1.18, "ωB97M-V": 2.17}, "agreement": "The slab's 4 methods with dispersion agree on the sign, and span 0.45 eV, or 25% of r²SCAN+rVV10's value. RPBE, without dispersion, has the same sign as r²SCAN+rVV10.", "zero_point_term_to_add_eV": {"r²SCAN+rVV10": -0.22}}, {"quantity": "desorption energy of what leaves", "definition": "The energy of the products apart less that of the path's end. It includes the surface's relaxation afterwards, and no barrier to it was searched for.", "eV": {"r²SCAN+rVV10": 0.15, "CCSD(T) on a cluster": null, "HSE06-D3(BJ)": 0.16, "rev-vdW-DF2": 0.14, "RPBE": -0.07, "ωB97M-V": 0.18}, "agreement": "The slab's 4 methods with dispersion agree on the sign, and span 0.04 eV, or 27% of r²SCAN+rVV10's value. RPBE, without dispersion, has the opposite sign to r²SCAN+rVV10.", "zero_point_term_to_add_eV": {"r²SCAN+rVV10": -0.02}}], "notes": ["Where two minima follow each other on the path, the saddle between them wasn't located. They can differ in conformation or in bonding.", "No rate is given, since the barrier or the vibrations that were calculated don't support one.", "CCSD(T) on a cluster gave no energy for the saddle, the path's end and the surface after the step. A closed shell or a doublet on the cluster can't stand for the slab's spin."], "states": {"about": "All of these are r²SCAN+rVV10's, unless a key names another method. An atom's number is its place in the cell, and a bonded neighbour is any atom within about 1.3 times the sum of the covalent radii, which at a saddle can be a mere contact. Energies count from the surface before the step, with any arriving gas far away. An imaginary wavenumber is from DFT's curvature along a direction that the optimiser's model gave, so its size is a lower limit. Stiff vibrations are the harmonic ones above 1300 cm⁻¹, of the atoms around the reacting bonds alone. Atoms' moments are Hirshfeld's. A slab's gap and edges are those of the whole thin slab at its k-points, surface states and underside included, so they aren't the material's own. Those points omit Γ, so they can overstate even the slab's gap, and serve only to compare states. Where a molecule has no bound empty level, its LUMO is a state of its box. The dipole is the whole cell's, and is positive where its positive end is on top.", "in_order": [{"state": "the surface before the step", "is": "a minimum", "energy_eV": 0.0, "lengths_Å": {"C144–H143": 2.47, "C11–C144": 1.58, "C6–H143": 1.09, "C11–H143": 2.12}, "bonded_neighbours_Å": {"C6": "H143 1.09, C30 1.52, C10 1.52, C11 1.53", "C11": "C6 1.53, C7 1.53, C144 1.58, C35 1.59", "H143": "C6 1.09", "C144": "H145 1.08, H146 1.09, H147 1.09, C11 1.58"}, "bader_charges_e": {"C6": 0.04, "C11": 0.02, "H143": -0.04, "C144": 0.02}, "gap_eV": {"r²SCAN+rVV10": 3.37, "HSE06-D3(BJ)": 3.85}, "band_edges_from_the_vacuum_eV": {"r²SCAN+rVV10": {"highest_filled": -4.02, "lowest_empty": -0.65}, "HSE06-D3(BJ)": {"highest_filled": -4.51, "lowest_empty": -0.66}}, "dipole_e_Å": -0.02}, {"state": "the path's start", "is": "a minimum", "energy_eV": -0.05, "lengths_Å": {"C144–H143": 2.42, "C11–C144": 1.57, "C6–H143": 1.09, "C11–H143": 2.12}, "bonded_neighbours_Å": {"C6": "H143 1.09, C30 1.52, C10 1.52, C11 1.53", "C11": "C7 1.53, C6 1.53, C144 1.57, C35 1.60", "H143": "C6 1.09", "C144": "H146 1.09, H145 1.09, H147 1.10, C11 1.57"}, "bader_charges_e": {"C6": 0.04, "C11": 0.02, "H143": -0.04, "C144": 0.04}, "gap_eV": {"r²SCAN+rVV10": 3.37, "HSE06-D3(BJ)": 3.85}, "dipole_e_Å": -0.02}, {"state": "intermediate 1", "is": "a minimum", "energy_eV": 2.54, "lengths_Å": {"C144–H143": 2.49, "C11–C144": 4.14, "C6–H143": 1.09, "C11–H143": 2.12}}, {"state": "the saddle", "is": "a saddle", "energy_eV": 2.84, "lengths_Å": {"C144–H143": 1.51, "C11–C144": 3.36, "C6–H143": 1.26, "C11–H143": 2.18}, "angles_deg": {"C11–C144–H143": 30, "C6–H143–C144": 160}, "imaginary_wavenumber_per_cm": 1355, "bonded_neighbours_Å": {"C6": "H143 1.26, C11 1.46, C10 1.51, C30 1.55", "C11": "C6 1.46, C7 1.49, C35 1.49", "H143": "C6 1.26", "C144": "H147 1.08, H146 1.09, H145 1.09"}, "bader_charges_e": {"C6": -0.08, "C11": -0.08, "H143": 0.12, "C144": -0.13}, "moments_muB": {"cell": 0.0, "C11": -0.52, "C144": 0.45, "C6": 0.17}, "gap_eV": {"r²SCAN+rVV10": 1.56, "HSE06-D3(BJ)": 2.25}, "dipole_e_Å": -0.19}, {"state": "intermediate 2", "is": "a minimum", "energy_eV": 1.78, "lengths_Å": {"C144–H143": 1.09, "C11–C144": 4.31, "C6–H143": 2.65, "C11–H143": 3.22}}, {"state": "the path's end", "is": "a minimum", "energy_eV": 1.78, "lengths_Å": {"C144–H143": 1.09, "C11–C144": 4.44, "C6–H143": 2.78, "C11–H143": 3.37}, "bonded_neighbours_Å": {"C6": "C11 1.41, C10 1.49, C30 1.51", "C11": "C6 1.41, C7 1.49, C35 1.51", "H143": "C144 1.09", "C144": "H145 1.09, H147 1.09, H146 1.09, H143 1.09"}, "bader_charges_e": {"C6": -0.09, "C11": -0.09, "H143": 0.02, "C144": 0.0}, "moments_muB": {"cell": 0.0, "C11": -0.39, "C6": 0.38}, "gap_eV": {"r²SCAN+rVV10": 2.38, "HSE06-D3(BJ)": 3.11}, "dipole_e_Å": -0.18}, {"state": "the surface after the step", "is": "a minimum", "stiff_vibrations_per_cm": [1325, 1381, 3054, 3055], "bonded_neighbours_Å": {"C6": "C11 1.41, C10 1.49, C30 1.51", "C11": "C6 1.41, C7 1.49, C35 1.51"}, "bader_charges_e": {"C6": -0.09, "C11": -0.09}, "moments_muB": {"cell": 0.0, "C6": 0.39, "C11": -0.39}, "gap_eV": {"r²SCAN+rVV10": 2.41, "HSE06-D3(BJ)": 3.13}, "band_edges_from_the_vacuum_eV": {"r²SCAN+rVV10": {"highest_filled": -3.79, "lowest_empty": -1.38}, "HSE06-D3(BJ)": {"highest_filled": -4.22, "lowest_empty": -1.09}}, "dipole_e_Å": -0.17}, {"state": "the leaving gas", "is": "a molecule of CH₄", "lengths_Å": {"C144–H143": 1.09}, "bonded_neighbours_Å": {"H143": "C144 1.09", "C144": "H146 1.09, H145 1.09, H147 1.09, H143 1.09"}, "bader_charges_e": {"H143": -0.01, "C144": 0.02}, "homo_lumo_gap_eV": {"r²SCAN+rVV10": 9.74, "HSE06-D3(BJ)": 10.18}}]}, "structures": {"about": "Positions in Å of the reacting groups and the atoms that hold them, with the vacuum along +z. The slab is periodic in its plane, so two bonded atoms may be printed a cell apart. The minima and saddles are r²SCAN+rVV10's.", "the path's start": "C6 3.76 2.66 10.61; C7 6.30 2.66 10.61; C10 2.51 3.53 10.61; C11 5.03 3.50 10.73; C30 3.77 1.77 9.38; C35 5.03 4.45 9.45; H143 3.71 2.03 11.50; C144 5.03 3.92 12.24; H145 5.91 4.45 12.59; H146 4.16 4.46 12.59; H147 5.03 2.97 12.79", "the saddle": "C6 3.79 2.73 10.61; C7 6.28 2.70 10.62; C10 2.52 3.55 10.61; C11 5.02 3.50 10.52; C30 3.77 1.76 9.40; C35 5.03 4.47 9.38; H143 3.79 2.19 11.75; C144 3.73 2.05 13.26; H145 4.44 2.82 13.53; H146 2.70 2.27 13.49; H147 4.04 1.04 13.50", "the path's end": "C6 3.79 2.76 10.52; C7 6.28 2.68 10.61; C10 2.53 3.54 10.60; C11 5.01 3.47 10.52; C30 3.78 1.74 9.40; C35 5.03 4.48 9.40; H143 3.25 2.55 13.24; C144 2.57 2.41 14.08; H145 3.04 2.73 15.00; H146 1.66 2.99 13.90; H147 2.31 1.35 14.15"}, "notes_on_the_results": {"doubts": ["C11–C144 parted between the path's start and intermediate 1, where no saddle was located, so the saddles given are those of other parts of the step.", "Intermediate 1 lies 2.59 eV above the path's start. No path up to it was converged, so a higher saddle may lie there."]}, "run_times": ["relaxations with the learned potential PET-MAD and D3(BJ) (147 atoms): 55 s on 8 vCPUs (Intel Xeon).", "search for the step's paths with the learned potential PET-MAD and D3(BJ) (147 atoms): 3,016 s on 16 vCPUs (Intel Xeon).", "r²SCAN+rVV10 relaxation in our DFT code, with the learned potential PET-MAD choosing the steps, 4 runs (142 to 147 atoms): 51 to 119 s each on 16 vCPUs (Intel Xeon).", "r²SCAN+rVV10 single point in our DFT code, with a search for lower electronic states, 10 runs (142 to 147 atoms): 64 to 282 s each on 16 vCPUs (AMD EPYC, AMD EPYC 9755, Intel Xeon 6975P-C).", "r²SCAN+rVV10 search for saddles and their ends in our DFT code, with the learned potential PET-MAD choosing the steps (147 atoms): 7,789 s on 16 vCPUs (Intel Xeon).", "r²SCAN+rVV10 relaxation of a molecule in our DFT code, with the learned potential PET-MAD choosing the steps (5 atoms): 62 s on 8 vCPUs (Intel Xeon).", "r²SCAN+rVV10 single point of a molecule in our DFT code, with a search for lower electronic states (5 atoms): 21 s on 8 vCPUs (AMD EPYC 9755).", "rev-vdW-DF2 single point of a molecule in our DFT code, with a search for lower electronic states (5 atoms): 16 s on 8 vCPUs (Intel Xeon).", "RPBE single point of a molecule in our DFT code, with a search for lower electronic states (5 atoms): 10 s on 8 vCPUs (Intel Xeon).", "HSE06-D3(BJ) single point of a molecule in our DFT code, with a search for lower electronic states (5 atoms): 15 s on 8 vCPUs (AMD EPYC 9755).", "ωB97M-V single point of a molecule in our DFT code, with a search for lower electronic states (5 atoms): 68 s on 8 vCPUs (Intel Xeon).", "rev-vdW-DF2 single point in our DFT code, with a search for lower electronic states (147 atoms): 86 s on 16 vCPUs (Intel Xeon).", "RPBE single point in our DFT code, with a search for lower electronic states (147 atoms): 92 s on 16 vCPUs (Intel Xeon).", "HSE06-D3(BJ) single point in our DFT code, with a search for lower electronic states (147 atoms): 17 s on one H100.", "ωB97M-V single point in our DFT code, with a search for lower electronic states (147 atoms): 32 s on one H100.", "rev-vdW-DF2 single points on 4 structures in our DFT code, with a search for lower electronic states (147 atoms): 524 s on 16 vCPUs (Intel Xeon 6975P-C).", "RPBE single points on 4 structures in our DFT code, with a search for lower electronic states (147 atoms): 1,226 s on 16 vCPUs (Intel Xeon Platinum 8488C).", "HSE06-D3(BJ) single points on 4 structures in our DFT code, with a search for lower electronic states (147 atoms): 61 s on one H100.", "ωB97M-V single points on 4 structures in our DFT code, with a search for lower electronic states (147 atoms): 166 s on one H100.", "r²SCAN+rVV10 force constants by finite differences in our DFT code, 5 runs (142 to 147 atoms): 810 to 3,939 s each on 16 vCPUs (AMD EPYC 9755, Intel Xeon, Intel Xeon 6975P-C, Intel Xeon Platinum 8488C).", "r²SCAN+rVV10 force constants by finite differences in our DFT code (5 atoms): 89 s on 8 vCPUs (Intel Xeon).", "single points of a molecule or a capped cluster in HSE06-D3(BJ), ωB97M-V, r²SCAN+rVV10, in a triple-zeta basis, in our DFT code, 3 runs (5 to 23 atoms): 3 to 16 s each on 8 vCPUs (AMD EPYC 9755, Intel Xeon).", "CCSD(T) of a molecule or a capped cluster in a triple-zeta basis, with MP2 in a quadruple-zeta one, in our DFT code, 2 runs (23 atoms): 120 to 205 s each on 16 vCPUs (AMD EPYC 9755, Intel Xeon).", "CCSD(T) of a molecule or a capped cluster in a triple-zeta basis, with MP2 in a quadruple-zeta one, in our DFT code (5 atoms): 5 s on 8 vCPUs (Intel Xeon)."]}